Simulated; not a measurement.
{"material": "amorphous SiO₂/largely crystalline HfO₂ with an oxide layer of 75% B and 25% Ba", "family": "dipole layers between amorphous silica and largely crystalline hafnia", "design": {"dopant": "B", "codopant": "Ba", "share": 25}, "added_cations_1e14_per_cm2": {"B": 5.44, "Ba": 1.81}, "method": "Learned potentials made this structure. NEP89 quenched the two films, and PET-MAD relaxed them, and then, with every mass set to 25 u, melted the middle of the stack at 5000 K, held it at 3200 K for 4.5 ps, cooled it to 1400 K in 9 ps and then to 100 K, and relaxed it. r²SCAN at 500 eV (PAW, Γ point, dipole correction) then relaxed it for up to 12 steps, towards 0.12 eV/Å. Atoms tagged 0 stayed where the potentials put them, and those tagged 2 moved as one body. The undoped stacks' and crystalline oxides' values were calculated beforehand in the DFT code, with the same PAW files. A threshold shift is the vacuum step of a blank, which is the same stack with a layer of HfO₂, less this stack's.", "check_against_measurements": "This method missed its check: for six elements, differences between mean shifts were 0.32 V off, where 0.25 was allowed and predicting no change gives 0.44. That supports a large change's direction, and not its size. The other quantities are unchecked. No measured shift was compared for B. No measured shift was compared for Ba.", "limits": "There is no silicon channel, gate metal or fixed charge, and the layer was put at the interface by hand. The potentials have no explicit long-range electrostatics. PET-MAD's energies favour large dipoles more than r²SCAN's do, so it probably exaggerates differences between layers. The slab's free faces can set its gap. The melt's height is fixed by an assumed volume for each oxide, which the added thickness mostly repeats.", "note": "This is one small glass. Its step scatters from glass to glass by 0.6 to 1.2 V, depending on the layer, so only the mean of many is a prediction. A state's shares are as the DFT code divides it among the atoms, and another division would give other shares.", "zero_of_the_shifts": "The blank only adds HfO₂ to HfO₂, which should shift nothing, yet its vacuum step lies 0.26 ± 0.05 V from that of the stack with no layer, for an unknown cause. So the zero of these shifts is unsure by about that much, and those from the blank were mostly more negative than the measured ones.", "threshold_shift_of_all_cells_V": {"mean": -0.662, "standard_error": 0.083, "cells": 128, "mean_from_the_stack_with_no_layer": -0.397}, "r2SCAN": {"vacuum_step_hafnia_less_silica_eV": 0.122, "slab_gap_eV": 3.943, "highest_filled_state_shares": {"O": 0.96, "Si": 0.0, "Hf": 0.04, "B": 0.0, "Ba": 0.0}, "lowest_empty_state_shares": {"O": 0.73, "Si": 0.21, "Hf": 0.03, "B": 0.01, "Ba": 0.02}, "threshold_shift_V": -1.818, "largest_force_left_eV_per_angstrom": 0.081, "dopants": {"B": {"effective_coordination_number": 3.1, "oxygen_bond_angstrom": 1.385, "share_of_its_oxygens_on_Si": 0.14, "share_of_its_oxygens_on_Hf": 0.64}, "Ba": {"effective_coordination_number": 5.43, "oxygen_bond_angstrom": 2.709, "share_of_its_oxygens_on_Si": 0.25, "share_of_its_oxygens_on_Hf": 0.75}}, "Si_O_Si_bridges": 45, "oxygens_on_one_Si": 6, "O_O_bonds": 0}, "structure_from_the_learned_potentials": {"cell_angstrom": [10.5, 10.5, 29.0], "elements": "O O O O O Si Si O O O O O O O Si O O Si O O O Si Si Si Si O O Si O O O Si O Si O O O O O O O Si O O O Si O Si O O Si Si O O Si O Si O O Si Si O O O Si O Si O O Si O Si O O O O Hf Hf O Hf Hf O O O O O O O O Hf O O Hf Hf O Hf O Hf Hf O O O Hf O Hf Hf O Hf O Hf O O O O Hf O Hf Hf O Hf O Hf O Hf O O O O O O O O O O O O O O O Hf Hf Hf O O O O O O B B O O O B O O B B O Ba Ba B O", "tags": "0001000011000001111000010111010011111001001001101011111011010011100111102112122122111112222121222111112112221121221212221112111222121122212121121111111111111111111", "positions_angstrom": [[8.595, 2.858, 5.269], [7.49, 2.323, 7.579], [4.572, 2.184, 7.863], [3.429, 6.454, 12.379], [8.938, 7.068, 8.52], [7.246, 3.088, 6.17], [4.482, 1.883, 6.274], [7.182, 4.684, 6.452], [7.972, 2.623, 11.852], [4.601, 10.448, 9.566], [0.291, 10.341, 7.933], [3.583, 8.041, 5.817], [9.866, 8.601, 6.227], [5.073, 6.066, 6.381], [10.054, 2.414, 5.871], [9.486, 4.636, 11.615], [1.404, 4.926, 12.043], [4.908, 1.533, 9.375], [3.927, 2.301, 10.42], [5.875, 2.416, 5.59], [7.478, 7.368, 6.419], [3.532, 6.531, 6.421], [8.811, 2.454, 8.501], [4.106, 7.624, 11.498], [6.568, 6.095, 6.956], [8.669, 3.73, 9.431], [2.272, 10.112, 10.748], [4.047, 2.298, 12.049], [2.935, 6.519, 7.942], [3.298, 5.041, 10.148], [10.207, 0.818, 5.533], [3.209, 9.513, 6.404], [3.649, 3.781, 12.526], [9.276, 7.647, 10.066], [1.824, 9.558, 13.51], [4.056, 9.028, 12.303], [9.083, 1.159, 9.448], [2.65, 5.409, 5.607], [6.499, 6.269, 8.577], [6.402, 1.586, 10.091], [4.184, 0.282, 6.029], [2.167, 3.931, 6.148], [0.835, 5.329, 9.516], [8.343, 9.506, 8.046], [10.048, 2.59, 7.481], [6.663, 6.372, 10.199], [5.55, 2.006, 12.524], [9.527, 10.202, 8.943], [6.878, 4.889, 10.854], [0.786, 3.398, 5.445], [2.992, 5.025, 11.766], [2.806, 10.09, 12.323], [9.761, 9.189, 10.15], [3.384, 7.957, 10.091], [0.274, 5.448, 11.035], [2.064, 4.099, 7.783], [3.286, 9.49, 9.586], [2.725, 9.31, 15.783], [1.741, 9.798, 5.809], [8.184, 3.955, 10.942], [8.673, 8.107, 7.251], [3.147, 9.31, 8.007], [10.382, 7.002, 11.049], [6.435, 7.626, 14.501], [6.896, 6.162, 15.092], [3.262, 2.797, 5.744], [2.335, 5.307, 8.853], [5.509, 7.055, 11.047], [8.275, 5.503, 14.598], [6.822, 1.426, 11.702], [7.858, 7.331, 10.719], [0.245, 10.005, 6.343], [3.944, 2.776, 23.664], [4.884, 2.972, 19.974], [1.264, 6.53, 16.88], [1.503, 2.775, 23.725], [5.997, 2.899, 18.375], [2.652, 4.525, 23.299], [9.152, 8.024, 21.71], [4.878, 8.65, 15.806], [0.064, 6.274, 22.201], [9.193, 9.78, 23.661], [2.642, 6.557, 19.537], [7.406, 6.446, 16.66], [0.909, 2.45, 16.333], [5.104, 9.737, 19.968], [9.039, 8.368, 14.919], [9.192, 2.779, 23.663], [6.751, 2.777, 23.718], [2.651, 1.024, 23.298], [6.432, 1.027, 21.9], [7.849, 6.332, 19.705], [7.898, 4.526, 23.292], [1.618, 4.498, 16.55], [1.502, 9.773, 23.724], [0.065, 2.776, 22.195], [9.155, 1.033, 21.707], [7.222, 9.593, 14.286], [6.293, 10.116, 18.302], [6.715, 9.545, 16.419], [9.848, 4.834, 17.537], [7.464, 4.181, 18.584], [2.651, 8.023, 23.301], [2.653, 8.867, 18.228], [9.642, 6.309, 16.147], [5.313, 6.277, 22.19], [6.428, 4.527, 21.901], [7.899, 8.026, 23.293], [7.822, 9.449, 19.232], [3.615, 4.668, 19.593], [3.904, 1.027, 21.713], [0.275, 4.988, 15.103], [6.752, 6.277, 23.716], [3.945, 9.779, 23.67], [1.099, 7.499, 18.606], [3.903, 8.031, 21.714], [4.084, 8.054, 19.586], [7.901, 1.027, 23.29], [1.18, 1.026, 21.909], [0.067, 9.774, 22.194], [10.468, 6.309, 20.004], [9.315, 4.628, 19.469], [3.122, 1.708, 15.95], [5.314, 2.776, 22.192], [5.355, 1.887, 16.747], [1.76, 0.439, 17.386], [4.153, 10.425, 17.193], [1.178, 4.527, 21.913], [1.504, 6.274, 23.731], [3.947, 6.277, 23.667], [9.684, 7.664, 17.789], [6.752, 9.777, 23.719], [5.357, 7.927, 17.973], [0.181, 9.13, 19.79], [9.149, 4.533, 21.708], [3.9, 4.531, 21.711], [9.193, 6.276, 23.672], [10.237, 3.001, 20.017], [1.18, 8.021, 21.912], [8.958, 8.001, 19.677], [5.313, 9.778, 22.195], [6.409, 6.074, 18.376], [7.177, 1.347, 18.625], [6.429, 8.028, 21.902], [4.116, 6.848, 15.621], [3.111, 1.136, 12.681], [5.122, 6.31, 20.056], [8.898, 0.213, 14.876], [1.682, 9.486, 14.873], [1.88, 1.542, 16.544], [5.286, 9.964, 14.424], [0.474, 9.654, 15.448], [4.943, 4.729, 18.012], [4.322, 5.519, 15.417], [5.633, 5.126, 15.075], [7.32, 0.092, 12.437], [9.651, 9.58, 15.065], [2.715, 9.885, 17.219], [3.324, 4.626, 15.581], [9.423, 3.099, 14.288], [9.849, 0.911, 18.729], [4.236, 1.214, 16.552], [2.227, 4.017, 18.43]]}, "structure_after_r2SCAN": {"cell_angstrom": [10.5, 10.5, 29.0], "elements": "O O O O O Si Si O O O O O O O Si O O Si O O O Si Si Si Si O O Si O O O Si O Si O O O O O O O Si O O O Si O Si O O Si Si O O Si O Si O O Si Si O O O Si O Si O O Si O Si O O O O Hf Hf O Hf Hf O O O O O O O O Hf O O Hf Hf O Hf O Hf Hf O O O Hf O Hf Hf O Hf O Hf O O O O Hf O Hf Hf O Hf O Hf O Hf O O O O O O O O O O O O O O O Hf Hf Hf O O O O O O B B O O O B O O B B O Ba Ba B O", "tags": "0001000011000001111000010111010011111001001001101011111011010011100111102112122122111112222121222111112112221121221212221112111222121122212121121111111111111111111", "positions_angstrom": [[8.595, 2.858, 5.269], [7.49, 2.323, 7.579], [4.572, 2.184, 7.863], [3.402, 6.538, 12.368], [8.938, 7.068, 8.52], [7.246, 3.088, 6.17], [4.482, 1.883, 6.274], [7.182, 4.684, 6.452], [8.009, 2.72, 11.766], [4.62, 10.493, 9.564], [0.291, 10.341, 7.933], [3.583, 8.041, 5.817], [9.866, 8.601, 6.227], [5.073, 6.066, 6.381], [10.054, 2.414, 5.871], [9.472, 4.738, 11.552], [1.404, 4.956, 12.026], [4.897, 1.583, 9.358], [3.927, 2.376, 10.381], [5.875, 2.416, 5.59], [7.478, 7.368, 6.419], [3.532, 6.531, 6.421], [8.811, 2.454, 8.501], [4.081, 7.713, 11.506], [6.568, 6.095, 6.956], [8.677, 3.778, 9.37], [2.259, 10.235, 10.661], [4.077, 2.403, 12.009], [2.935, 6.519, 7.942], [3.292, 5.087, 10.152], [10.207, 0.818, 5.533], [3.209, 9.513, 6.404], [3.686, 3.872, 12.516], [9.275, 7.669, 10.067], [1.667, 9.771, 13.342], [3.98, 9.124, 12.296], [9.08, 1.164, 9.443], [2.65, 5.409, 5.607], [6.499, 6.269, 8.577], [6.411, 1.723, 9.968], [4.184, 0.282, 6.029], [2.167, 3.931, 6.148], [0.835, 5.368, 9.497], [8.343, 9.506, 8.046], [10.048, 2.59, 7.481], [6.636, 6.432, 10.197], [5.606, 2.165, 12.413], [9.527, 10.202, 8.943], [6.86, 4.945, 10.828], [0.786, 3.398, 5.445], [2.993, 5.097, 11.775], [2.762, 10.227, 12.24], [9.756, 9.21, 10.155], [3.345, 8.029, 10.105], [0.295, 5.512, 11.021], [2.064, 4.099, 7.783], [3.29, 9.553, 9.572], [2.641, 9.997, 15.553], [1.741, 9.798, 5.809], [8.188, 4.046, 10.868], [8.673, 8.107, 7.251], [3.147, 9.31, 8.007], [10.411, 7.062, 11.035], [6.285, 8.203, 14.245], [6.726, 6.738, 14.826], [3.262, 2.797, 5.744], [2.335, 5.307, 8.853], [5.481, 7.144, 11.021], [8.098, 6.089, 14.319], [6.843, 1.572, 11.554], [7.853, 7.364, 10.709], [0.245, 10.005, 6.343], [3.82, 3.614, 23.347], [4.775, 3.782, 19.651], [1.113, 7.288, 16.544], [1.378, 3.613, 23.408], [5.842, 3.709, 18.032], [2.527, 5.362, 22.982], [9.028, 8.862, 21.393], [4.737, 9.297, 15.592], [-0.061, 7.112, 21.883], [9.068, 10.618, 23.344], [2.512, 7.346, 19.193], [7.248, 7.1, 16.365], [0.745, 3.175, 16.054], [4.988, 10.536, 19.645], [8.976, 8.91, 14.674], [9.068, 3.617, 23.346], [6.626, 3.615, 23.401], [2.526, 1.862, 22.981], [6.307, 1.865, 21.582], [7.717, 7.151, 19.417], [7.773, 5.364, 22.975], [1.432, 5.251, 16.276], [1.378, 10.611, 23.406], [-0.059, 3.614, 21.877], [9.03, 1.871, 21.39], [7.131, 10.084, 14.108], [6.183, 10.911, 18.013], [6.616, 10.212, 16.17], [9.743, 5.547, 17.247], [7.318, 4.972, 18.312], [2.527, 8.861, 22.983], [2.537, 9.665, 17.962], [9.48, 7.022, 15.824], [5.189, 7.115, 21.873], [6.303, 5.365, 21.584], [7.774, 8.864, 22.975], [7.717, 10.289, 18.952], [3.475, 5.466, 19.282], [3.78, 1.865, 21.396], [0.113, 5.694, 14.797], [6.627, 7.115, 23.399], [3.82, 10.617, 23.353], [0.96, 8.279, 18.268], [3.778, 8.868, 21.396], [3.944, 8.858, 19.301], [7.776, 1.865, 22.973], [1.055, 1.864, 21.592], [-0.058, 10.612, 21.877], [10.346, 7.119, 19.681], [9.168, 5.435, 19.179], [2.958, 2.446, 15.59], [5.189, 3.614, 21.874], [5.18, 2.726, 16.382], [1.64, 1.197, 17.079], [4.035, 11.232, 16.896], [1.053, 5.365, 21.596], [1.38, 7.112, 23.414], [3.823, 7.115, 23.35], [9.518, 8.386, 17.473], [6.628, 10.615, 23.401], [5.214, 8.699, 17.678], [0.064, 9.916, 19.416], [9.025, 5.37, 21.391], [3.776, 5.368, 21.393], [9.068, 7.114, 23.355], [10.109, 3.827, 19.72], [1.055, 8.859, 21.594], [8.836, 8.811, 19.359], [5.189, 10.615, 21.878], [6.274, 6.859, 18.116], [7.054, 2.163, 18.205], [6.305, 8.866, 21.584], [3.979, 7.501, 15.398], [3.122, 1.254, 12.61], [4.983, 7.122, 19.756], [8.817, 0.76, 14.616], [1.56, 9.965, 14.697], [1.741, 2.281, 16.225], [5.205, 10.55, 14.175], [0.369, 10.221, 15.264], [4.796, 5.54, 17.7], [4.148, 6.172, 15.153], [5.444, 5.74, 14.796], [7.316, 0.188, 12.152], [9.566, 10.14, 14.835], [2.621, 10.669, 16.956], [3.118, 5.313, 15.265], [9.269, 3.676, 14.246], [9.735, 1.732, 18.482], [4.09, 1.998, 16.211], [2.102, 4.764, 18.138]]}, "run_times": ["melt and quench of 2 cells with the learned potential PET-MAD, 64 runs (163 atoms): 2,264 to 5,945 s each on 4 vCPUs (AMD EPYC, Intel Xeon).", "r²SCAN relaxation, 128 runs (163 atoms): 100 to 1,123 s each on 16 vCPUs (AMD EPYC, Intel Xeon).", "HSE06 single point, 4 runs (163 atoms): 363 to 443 s each on 16 vCPUs (AMD EPYC)."]}